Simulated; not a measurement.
{"material": "Be₅Au on 4H-SiC(0001)", "family": "contacts to silicon carbide", "design": {"semiconductor": "4H-SiC", "face": "(0001)", "contact": "Be5Au"}, "name": "Be₅Au on 4H-SiC(0001)", "semiconductor": "4H-SiC", "semiconductor_face": "(0001)", "contact": "Be5Au", "contact_structure": "relaxed from COD 1510596", "contact_space_group": "F-43m", "spin": "none, so any magnetic order is left out", "terminating_element": null, "segregated_element": null, "method": "Periodic cells of alternating semiconductor and contact, each with two interfaces and its own orientation of the contact, which takes the strain. The learned potential PET-MAD chose each cell's endings and arrangement. Our DFT code then relaxed all but the semiconductor's middle in r²SCAN (PAW, 480 eV). A barrier joins r²SCAN's Fermi level to the bulk's HSE06 band edges through the electrostatic potential in that middle, with spin–orbit coupling in the valence edge. It is the named face's, and the interface energy is the mean of that face's and the opposite one's. The interface energy is against the bulk semiconductor and the strained contact, whose strain energy is the learned potential's, at the chemical potentials given, which are in the middle of any range that is left free, and against the pure element for any added atoms. That with no reservoir has each cell at the potentials that favour it least, of those that the two crystals allow. A relaxation has settled once its forces are under 0.12 eV/Å and the next step promises under 0.03 eV, or once they are under 0.35 eV/Å and two steps have gained under 0.03 eV.", "check_against_measurements": {"summary": "This method failed its comparison with measurements on such contacts. Against 8 published barriers of cleanly laid or reacted contacts on bare 6H-SiC, it was 0.39 eV off (root mean square), and 0.18 eV too high on average. Seven more, on oxygen-covered 3C-SiC, were 0.71 eV too low. Over all 15, the difference between two contacts was 0.51 eV off, which is worse than the 0.41 eV of predicting none, and had the right sign in only 12 of 23 pairs that differ by 0.2 eV or more. Most compounds, and interface energies, are unchecked. The calculated gaps are 0.11 to 0.14 eV under the measured ones in Hara's thesis (Kyoto University). So these values are this method's, and aren't known to be a real contact's.", "properties": {}}, "notes": ["with one cell, the barrier is that of the arrangement found, and another search could give a different one", "on this polar face the barrier is rough, as the potential's slope in the semiconductor's middle is followed in a straight line to the face", "every interface is clean and at 0 K; the search lets the outer 3 to 4 Å of each crystal mix, which for a reactive metal can take up most or all of the contact, as that may be only 11 Å thick", "the search is short and can miss the lowest arrangement, and the barriers have no image lowering or band bending", "the k-mesh is shifted to leave out the zone's centre, so states at a band's very edge aren't sampled; a negative barrier means that the Fermi level lies in the band, and its size is rough", "VASP supplied the band edges' small steps from the k-mesh to the true extrema, and the spin–orbit shift", "the search could add or remove outer atoms, so the element that meets the contact needn't be the one that usually ends this face"], "electron_barrier_eV": 1.36, "hole_barrier_eV": 1.78, "hse06_band_gap_eV": 3.14, "interface_energy_J_per_m2": 1.32, "interface_energy_with_no_reservoir_J_per_m2": 1.36, "values_are": "means over the cells", "cells_without_a_result": 0, "barrier_standard_error_eV": 0.27, "barrier_standard_error_is": "from the 0.27 eV by which such a contact's cells usually scatter", "chemical_potentials_against_the_elements_eV": {"Si": -0.36, "C": -0.36, "Be": -0.05, "Au": -0.27}, "cells": [{"contact_face": "(111)", "contact_strains_percent": [-5.6, -5.6], "area_angstrom2": 57.4, "formula": "C63Au16Be75Si63", "electron_barrier_eV": 1.36, "hole_barrier_eV": 1.78, "interface_energy_J_per_m2": 1.32, "rough_electron_barrier_at_the_opposite_face_eV": 1.25, "k_mesh": [4, 4, 1], "largest_force_eV_per_angstrom": 0.045, "relaxation_settled": true, "thickest_mixed_layer_angstrom": 0.0, "contact_atoms": 91, "contact_atoms_over_3.6_angstrom_from_the_semiconductors": 71, "structure_from_the_learned_potential": {"lattice_angstrom": [[-1.538, 7.991, 0.0], [-6.152, -5.327, 0.0], [-0.666, 1.37, 37.502]], "species": ["Be", "Be", "Be", "Be", "Be", "Be", "Be", "Be", "Au", "Au", "Au", "Au", "Be", "Be", "Be", "Be", "Be", "Be", "Be", "Be", "C", "C", "C", "C", "C", "C", "C", "Si", "Si", "Si", "Si", "Si", "Si", "Si", "C", "C", "C", "C", "C", "C", "C", "Si", "Si", "Si", "Si", "Si", "Si", "Si", "C", "C", "C", "C", "C", "C", "C", "Si", "Si", "Si", "Si", "Si", "Si", "Si", "C", "C", "C", "C", "C", "C", "C", "Si", "Si", "Si", "Si", "Si", "Si", "Si", "C", "C", "C", "C", "C", "C", "C", "Si", "Si", "Si", "Si", "Si", "Si", "Si", "C", "C", "C", "C", "C", "C", "C", "Si", "Si", "Si", "Si", "Si", "Si", "Si", "C", "C", "C", "C", "C", "C", "C", "Si", "Si", "Si", "Si", "Si", "Si", "Si", "C", "C", "C", "C", "C", "C", "C", "Si", "Si", "Si", "Si", "Si", "Si", "Si", "C", "C", "C", "C", "C", "C", "C", "Si", "Si", "Si", "Si", "Si", "Si", "Si", "Be", "Be", "Be", "Be", "Be", "Be", "Be", "Au", "Au", "Au", "Au", "Be", "Be", "Be", "Be", "Be", "Be", "Be", "Be", "Be", "Be", "Be", "Be", "Be", "Be", "Be", "Be", "Be", "Be", "Be", "Be", "Au", "Au", "Au", "Au", "Be", "Be", "Be", "Be", "Be", "Be", "Be", "Be", "Be", "Be", "Be", "Be", "Be", "Be", "Be", "Be", "Be", "Be", "Be", "Be", "Au", "Au", "Au", "Au", "Be", "Be", "Be", "Be", "Be", "Be", "Be", "Be", "Be", "Be", "Be", "Be"], "cartesian_positions_angstrom": [[-2.417, -0.508, -14.523], [-6.275, 0.872, -14.491], [-5.497, -3.191, -14.474], [-5.557, 3.077, -13.97], [-2.358, 5.745, -13.934], [-1.646, 1.659, -13.889], [-4.692, -0.954, -13.879], [-3.161, 3.488, -13.759], [-0.819, 3.941, -13.626], [-3.161, -2.706, -13.628], [-4.014, 1.278, -13.608], [-0.143, -0.08, -13.502], [-5.738, 0.064, -12.208], [-3.245, -0.448, -12.195], [-4.907, -2.469, -12.136], [-3.073, 4.832, -12.06], [-2.033, 2.812, -12.052], [-4.411, 2.936, -12.034], [-1.577, 6.472, -11.446], [-1.327, 0.752, -11.432], [-6.182, 0.089, -10.48], [-3.002, -0.026, -10.454], [-4.657, -2.645, -10.412], [-1.549, 2.548, -10.399], [-2.983, 5.349, -10.4], [-4.622, 2.706, -10.347], [-0.065, -0.035, -10.331], [-4.621, -0.866, -9.851], [-4.62, 4.481, -9.814], [-1.495, 4.383, -9.803], [-3.122, 1.764, -9.759], [-6.133, 1.832, -9.753], [-6.12, -3.56, -9.742], [-1.565, -0.927, -9.65], [-4.618, -0.872, -7.924], [-1.52, 4.421, -7.904], [-4.612, 4.459, -7.898], [-3.082, 1.76, -7.873], [-6.158, 1.779, -7.868], [-6.149, -3.561, -7.863], [-1.551, -0.901, -7.81], [-3.077, 3.551, -7.263], [-6.14, -1.777, -7.253], [-4.62, 0.884, -7.243], [-6.142, 3.555, -7.24], [-1.532, 6.2, -7.236], [-3.099, -1.778, -7.232], [-1.54, 0.89, -7.223], [-1.537, 0.89, -5.339], [-3.075, 3.553, -5.361], [-6.147, -1.775, -5.356], [-1.536, 6.209, -5.347], [-3.085, -1.776, -5.343], [-4.614, 0.885, -5.35], [-6.147, 3.551, -5.348], [-6.148, -3.551, -4.724], [-1.537, 4.435, -4.726], [-4.616, -0.887, -4.72], [-6.15, 1.774, -4.724], [-1.54, -0.89, -4.725], [-3.077, 1.777, -4.725], [-4.613, 4.438, -4.724], [-6.152, -3.552, -2.836], [-1.538, 4.44, -2.836], [-4.614, -0.888, -2.836], [-6.152, 1.776, -2.836], [-1.538, -0.888, -2.836], [-3.076, 1.776, -2.836], [-4.614, 4.44, -2.836], [-4.614, -2.664, -2.205], [-6.152, 0.0, -2.205], [-3.076, 0.0, -2.205], [-4.614, 2.664, -2.205], [0.0, 0.0, -2.205], [-1.538, 2.664, -2.205], [-3.076, 5.327, -2.205], [-4.614, -2.664, -0.312], [-6.152, 0.0, -0.312], [-3.076, 0.0, -0.312], [-4.614, 2.664, -0.312], [0.0, 0.0, -0.312], [-1.538, 2.664, -0.312], [-3.076, 5.327, -0.312], [-6.152, -3.552, 0.312], [-1.538, 4.44, 0.312], [-4.614, -0.888, 0.312], [-6.152, 1.776, 0.312], [-1.538, -0.888, 0.312], [-3.076, 1.776, 0.312], [-4.614, 4.44, 0.312], [-6.152, -3.552, 2.199], [-1.538, 4.44, 2.199], [-4.614, -0.888, 2.199], [-6.152, 1.776, 2.199], [-1.538, -0.888, 2.199], [-3.076, 1.776, 2.199], [-4.614, 4.44, 2.199], [-1.538, 0.888, 2.83], [-3.076, 3.552, 2.83], [-6.152, -1.776, 2.83], [-1.538, 6.215, 2.83], [-3.076, -1.776, 2.83], [-4.614, 0.888, 2.83], [-6.152, 3.552, 2.83], [-1.537, 0.89, 4.725], [-3.076, 3.555, 4.728], [-6.151, -1.775, 4.725], [-1.536, 6.215, 4.725], [-3.076, -1.774, 4.725], [-4.61, 0.889, 4.728], [-6.152, 3.55, 4.728], [-6.151, -3.55, 5.35], [-1.536, 4.44, 5.349], [-4.614, -0.887, 5.35], [-6.15, 1.773, 5.35], [-1.537, -0.887, 5.345], [-3.072, 1.78, 5.35], [-4.617, 4.442, 5.35], [-1.537, -0.886, 7.233], [-3.068, 1.784, 7.244], [-4.621, 4.444, 7.243], [-1.535, 4.44, 7.242], [-6.15, 1.769, 7.244], [-4.615, -0.888, 7.243], [-6.151, -3.547, 7.243], [-3.076, 0.003, 7.86], [-7.687, 2.666, 7.86], [-4.613, 2.666, 7.863], [-3.076, 5.328, 7.86], [-6.15, -0.008, 7.879], [-1.529, 2.672, 7.88], [-4.621, -2.658, 7.881], [-7.688, 2.661, 9.75], [-3.074, 0.007, 9.75], [-4.615, 2.665, 9.758], [-3.082, 5.329, 9.749], [-6.148, -0.02, 9.796], [-1.522, 2.681, 9.798], [-4.635, -2.656, 9.799], [-3.075, 1.796, 10.381], [-1.539, -0.886, 10.377], [-6.138, 1.765, 10.383], [-4.629, 4.433, 10.384], [-4.58, -0.878, 10.446], [-1.563, 4.468, 10.448], [-6.162, -3.584, 10.449], [-4.516, -3.534, 12.537], [-2.342, 3.003, 12.537], [-5.455, 0.514, 12.537], [-3.059, 0.958, 12.539], [-6.868, 2.158, 12.541], [-3.925, 4.853, 12.542], [-1.54, -0.895, 12.612], [-1.573, 5.212, 13.019], [-3.923, -1.257, 13.022], [-0.665, 1.351, 13.024], [-4.619, 2.655, 13.386], [-3.476, 5.99, 14.454], [-1.924, 7.306, 14.455], [-2.299, 0.002, 14.456], [-1.139, 3.305, 14.45], [-5.379, -2.643, 14.452], [-5.796, -0.68, 14.451], [-3.07, 4.005, 14.489], [-4.224, 0.644, 14.49], [-6.557, 3.322, 14.49], [-5.012, 4.7, 14.506], [-6.19, 1.294, 14.509], [-2.65, 1.976, 14.509], [-4.616, 2.653, 15.919], [-1.542, 5.305, 15.757], [-3.856, -1.334, 15.757], [-0.759, 1.325, 15.752], [-3.841, 4.897, 16.282], [-6.949, 2.206, 16.283], [-3.063, 0.861, 16.284], [-6.156, -1.785, 16.252], [-5.392, 0.426, 16.689], [-2.301, 3.096, 16.69], [-4.624, -3.554, 16.69], [-1.542, -0.897, 16.708], [-4.233, 3.761, 18.091], [-7.312, 1.098, 18.111], [-3.464, -0.235, 18.109], [-6.54, -2.898, 18.104], [-5.769, 2.434, 18.093], [-2.693, 5.098, 18.104], [-5.0, -1.561, 18.098], [-1.925, 1.1, 18.116], [-3.85, 1.769, 18.095], [-6.927, -0.896, 18.1], [-3.079, -2.225, 18.107], [-6.158, -4.892, 18.111], [-5.387, 0.428, 19.457], [-2.311, 3.099, 19.468], [-4.612, -3.562, 19.459], [-1.541, -0.907, 19.49], [-4.615, 2.661, 19.878], [-1.55, 5.31, 19.884], [-3.845, -1.35, 19.88], [-0.774, 1.323, 19.895], [-6.158, -1.784, 20.316], [-3.088, 0.877, 20.317], [-6.92, 2.202, 20.311], [-3.848, 4.866, 20.304], [-5.004, 1.539, 21.713], [-1.935, 4.197, 21.735], [-4.242, -2.458, 21.703], [-1.157, 0.2, 21.723], [-6.533, 0.206, 21.712], [-3.467, 2.876, 21.735], [-5.775, -3.781, 21.734], [-2.68, -1.128, 21.713], [-4.613, -0.454, 21.716], [-1.553, 2.211, 21.747], [-5.398, 3.55, 21.709], [-2.302, 6.21, 21.715]]}, "structure_relaxed_in_r2scan": {"lattice_angstrom": [[-1.538, 7.991, 0.0], [-6.152, -5.327, 0.0], [-0.654, 1.404, 37.538]], "species": ["Be", "Be", "Be", "Be", "Be", "Be", "Be", "Be", "Au", "Au", "Au", "Au", "Be", "Be", "Be", "Be", "Be", "Be", "Be", "Be", "C", "C", "C", "C", "C", "C", "C", "Si", "Si", "Si", "Si", "Si", "Si", "Si", "C", "C", "C", "C", "C", "C", "C", "Si", "Si", "Si", "Si", "Si", "Si", "Si", "C", "C", "C", "C", "C", "C", "C", "Si", "Si", "Si", "Si", "Si", "Si", "Si", "C", "C", "C", "C", "C", "C", "C", "Si", "Si", "Si", "Si", "Si", "Si", "Si", "C", "C", "C", "C", "C", "C", "C", "Si", "Si", "Si", "Si", "Si", "Si", "Si", "C", "C", "C", "C", "C", "C", "C", "Si", "Si", "Si", "Si", "Si", "Si", "Si", "C", "C", "C", "C", "C", "C", "C", "Si", "Si", "Si", "Si", "Si", "Si", "Si", "C", "C", "C", "C", "C", "C", "C", "Si", "Si", "Si", "Si", "Si", "Si", "Si", "C", "C", "C", "C", "C", "C", "C", "Si", "Si", "Si", "Si", "Si", "Si", "Si", "Be", "Be", "Be", "Be", "Be", "Be", "Be", "Au", "Au", "Au", "Au", "Be", "Be", "Be", "Be", "Be", "Be", "Be", "Be", "Be", "Be", "Be", "Be", "Be", "Be", "Be", "Be", "Be", "Be", "Be", "Be", "Au", "Au", "Au", "Au", "Be", "Be", "Be", "Be", "Be", "Be", "Be", "Be", "Be", "Be", "Be", "Be", "Be", "Be", "Be", "Be", "Be", "Be", "Be", "Be", "Au", "Au", "Au", "Au", "Be", "Be", "Be", "Be", "Be", "Be", "Be", "Be", "Be", "Be", "Be", "Be"], "cartesian_positions_angstrom": [[-2.442, -0.518, -14.563], [-6.294, 0.817, -14.536], [-5.484, -3.228, -14.503], [-5.537, 3.062, -13.971], [-2.375, 5.719, -13.96], [-1.644, 1.658, -13.897], [-4.698, -0.959, -13.908], [-3.175, 3.473, -13.663], [-0.819, 3.91, -13.703], [-3.171, -2.707, -13.7], [-4.032, 1.26, -13.681], [-0.156, -0.11, -13.588], [-5.798, 0.043, -12.231], [-3.226, -0.372, -12.204], [-4.83, -2.474, -12.136], [-3.143, 4.804, -12.046], [-2.025, 2.887, -12.033], [-4.3, 2.879, -12.006], [-1.588, 6.541, -11.46], [-1.206, 0.778, -11.477], [-6.186, 0.094, -10.492], [-3.008, -0.018, -10.459], [-4.651, -2.644, -10.415], [-1.538, 2.553, -10.402], [-2.984, 5.357, -10.406], [-4.618, 2.705, -10.339], [-0.065, -0.026, -10.314], [-4.621, -0.861, -9.853], [-4.616, 4.478, -9.805], [-1.498, 4.395, -9.804], [-3.113, 1.768, -9.756], [-6.128, 1.834, -9.752], [-6.112, -3.55, -9.73], [-1.571, -0.914, -9.655], [-4.618, -0.868, -7.919], [-1.52, 4.424, -7.902], [-4.611, 4.464, -7.89], [-3.08, 1.763, -7.867], [-6.158, 1.781, -7.867], [-6.149, -3.555, -7.857], [-1.553, -0.899, -7.812], [-3.076, 3.554, -7.264], [-6.141, -1.772, -7.253], [-4.62, 0.889, -7.243], [-6.142, 3.557, -7.24], [-1.533, 6.204, -7.24], [-3.098, -1.773, -7.232], [-1.54, 0.891, -7.224], [-1.537, 0.89, -5.338], [-3.076, 3.554, -5.361], [-6.148, -1.772, -5.354], [-1.538, 6.21, -5.348], [-3.088, -1.774, -5.341], [-4.616, 0.887, -5.348], [-6.148, 3.552, -5.347], [-6.148, -3.549, -4.724], [-1.538, 4.437, -4.726], [-4.617, -0.886, -4.719], [-6.151, 1.774, -4.723], [-1.541, -0.89, -4.724], [-3.078, 1.778, -4.725], [-4.613, 4.44, -4.724], [-6.152, -3.552, -2.836], [-1.538, 4.44, -2.836], [-4.614, -0.888, -2.836], [-6.152, 1.776, -2.836], [-1.538, -0.888, -2.836], [-3.076, 1.776, -2.836], [-4.614, 4.44, -2.836], [-4.614, -2.664, -2.205], [-6.152, 0.0, -2.205], [-3.076, 0.0, -2.205], [-4.614, 2.664, -2.205], [0.0, 0.0, -2.205], [-1.538, 2.664, -2.205], [-3.076, 5.327, -2.205], [-4.614, -2.664, -0.312], [-6.152, 0.0, -0.312], [-3.076, 0.0, -0.312], [-4.614, 2.664, -0.312], [0.0, 0.0, -0.312], [-1.538, 2.664, -0.312], [-3.076, 5.327, -0.312], [-6.152, -3.552, 0.312], [-1.538, 4.44, 0.312], [-4.614, -0.888, 0.312], [-6.152, 1.776, 0.312], [-1.538, -0.888, 0.312], [-3.076, 1.776, 0.312], [-4.614, 4.44, 0.312], [-6.152, -3.552, 2.199], [-1.538, 4.44, 2.199], [-4.614, -0.888, 2.199], [-6.152, 1.776, 2.199], [-1.538, -0.888, 2.199], [-3.076, 1.776, 2.199], [-4.614, 4.44, 2.199], [-1.538, 0.888, 2.83], [-3.076, 3.552, 2.83], [-6.152, -1.776, 2.83], [-1.538, 6.215, 2.83], [-3.076, -1.776, 2.83], [-4.614, 0.888, 2.83], [-6.152, 3.552, 2.83], [-1.538, 0.891, 4.724], [-3.077, 3.554, 4.727], [-6.152, -1.775, 4.722], [-1.537, 6.215, 4.724], [-3.078, -1.776, 4.724], [-4.611, 0.888, 4.727], [-6.153, 3.55, 4.727], [-6.152, -3.549, 5.349], [-1.536, 4.44, 5.349], [-4.616, -0.889, 5.35], [-6.15, 1.772, 5.352], [-1.538, -0.887, 5.344], [-3.074, 1.78, 5.353], [-4.618, 4.441, 5.353], [-1.538, -0.887, 7.226], [-3.072, 1.782, 7.245], [-4.62, 4.442, 7.245], [-1.535, 4.441, 7.239], [-6.15, 1.771, 7.244], [-4.616, -0.889, 7.24], [-6.153, -3.547, 7.238], [-3.076, -0.0, 7.86], [-7.692, 2.667, 7.858], [-4.614, 2.664, 7.877], [-3.075, 5.329, 7.859], [-6.149, -0.007, 7.879], [-1.532, 2.672, 7.879], [-4.623, -2.661, 7.88], [-7.698, 2.669, 9.74], [-3.076, -0.002, 9.744], [-4.616, 2.664, 9.769], [-3.074, 5.332, 9.743], [-6.148, -0.013, 9.801], [-1.527, 2.681, 9.799], [-4.632, -2.66, 9.802], [-3.08, 1.781, 10.395], [-1.539, -0.886, 10.408], [-6.154, 1.782, 10.394], [-4.615, 4.436, 10.394], [-4.581, -0.883, 10.448], [-1.559, 4.473, 10.448], [-6.172, -3.581, 10.448], [-4.55, -3.551, 12.58], [-2.347, 3.021, 12.576], [-5.427, 0.479, 12.575], [-3.066, 0.946, 12.557], [-6.871, 2.145, 12.557], [-3.928, 4.85, 12.563], [-1.54, -0.906, 12.599], [-1.557, 5.224, 13.038], [-3.915, -1.289, 13.055], [-0.686, 1.342, 13.039], [-4.62, 2.644, 13.337], [-3.48, 5.98, 14.44], [-1.926, 7.296, 14.43], [-2.299, -0.005, 14.433], [-1.143, 3.306, 14.438], [-5.383, -2.661, 14.456], [-5.787, -0.696, 14.454], [-3.08, 3.993, 14.475], [-4.222, 0.642, 14.491], [-6.55, 3.304, 14.488], [-5.008, 4.68, 14.496], [-6.19, 1.286, 14.486], [-2.66, 1.972, 14.493], [-4.616, 2.638, 15.914], [-1.547, 5.284, 15.701], [-3.87, -1.346, 15.721], [-0.756, 1.32, 15.675], [-3.841, 4.898, 16.281], [-6.947, 2.199, 16.282], [-3.055, 0.868, 16.284], [-6.152, -1.789, 16.27], [-5.393, 0.416, 16.678], [-2.292, 3.098, 16.694], [-4.631, -3.559, 16.695], [-1.537, -0.895, 16.687], [-4.235, 3.757, 18.064], [-7.303, 1.095, 18.095], [-3.465, -0.234, 18.085], [-6.537, -2.897, 18.105], [-5.764, 2.432, 18.063], [-2.696, 5.093, 18.092], [-5.002, -1.561, 18.092], [-1.933, 1.095, 18.112], [-3.849, 1.77, 18.064], [-6.923, -0.905, 18.098], [-3.07, -2.225, 18.094], [-6.155, -4.905, 18.1], [-5.389, 0.42, 19.481], [-2.303, 3.1, 19.468], [-4.612, -3.562, 19.433], [-1.544, -0.91, 19.487], [-4.61, 2.672, 19.86], [-1.549, 5.314, 19.867], [-3.841, -1.346, 19.865], [-0.766, 1.324, 19.884], [-6.152, -1.785, 20.338], [-3.08, 0.894, 20.308], [-6.914, 2.212, 20.305], [-3.847, 4.872, 20.318], [-4.998, 1.551, 21.716], [-1.929, 4.208, 21.723], [-4.232, -2.442, 21.708], [-1.158, 0.206, 21.723], [-6.529, 0.224, 21.705], [-3.464, 2.888, 21.741], [-5.773, -3.771, 21.754], [-2.68, -1.124, 21.701], [-4.602, -0.44, 21.708], [-1.55, 2.213, 21.756], [-5.392, 3.562, 21.705], [-2.295, 6.217, 21.712]]}}], "run_times": ["structure search with the learned potential PET-MAD (217 atoms): 1,368 s on 16 vCPUs (AMD EPYC).", "r²SCAN relaxation in our DFT code (217 atoms): 185 s on 16 vCPUs (Intel Xeon).", "r²SCAN single point in our DFT code (217 atoms): 986 s on 16 vCPUs (Intel Xeon)."]}